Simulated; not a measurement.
{"formula": "Ti2GeN", "space_group": "P6_3/mmc", "property": "surface energy and work function", "of": {"face": "(1 0 -1 1)", "termination": "half a plane of N, with Ge at 0.21 Å beneath it as cut"}, "method": {"name": "r²SCAN on a slab", "program": "dft", "known_error": "In our r²SCAN tests, work functions were 0.2 eV too low on average and up to 0.7 (37 faces of 16 crystals), and five elements' mean surface energies within 21% of measurement; compounds' are untested."}, "notes": ["The surface stress is rough: in our test on one face of a metal, it went from 0.8 to 1.9 N/m with the mesh and the thickness.", "The cut leaves half of one plane on each side, and a face that ends in a whole plane can have very different values.", "The cut breaks 27.7 Ti–Ti (2.89 to 3.02 Å), 12.6 Ti–N (2.09 Å) and 10.1 Ti–Ge (2.70 Å) bonds per nm², for the two new faces together.", "The slab is bare and stoichiometric. A learned potential (PET-OMat) chose its cut and starting positions, from which r²SCAN relaxed it. A reconstruction may have been missed, and no other thickness was tried."], "structure": {"cell": {"a": 3.025, "c": 12.86}, "sites": [["Ti", "4f", "1/3", "2/3", 0.5895], ["Ge", "2c", "1/3", "2/3", 0.25], ["N", "2a", 0, 0, 0]], "relaxed_in": "r²SCAN", "starting_structure": "a calculated one from the Alexandria database", "slab": {"atoms": 64, "thickness_A": 10.3, "surface_cell": {"a": 6.05, "b": 13.21, "gamma": 83.4}}}, "values": {"surface_energy_J_per_m2": 1.69, "work_function_eV": 3.98, "tensile_surface_stress_averaged_over_directions_N_per_m": 2.1, "outer_atoms_move_out_from_slab_middle_A": {"N": -0.2}}, "ground_state": {"method": "r²SCAN", "program": "dft", "energy_above_hull_meV_per_atom": 24, "magnetic_order": "none"}, "notes_on_the_results": {"notes": ["Another cut of this face gives 1.71 J/m², as the mean of its two sides."]}, "run_times": {"this_property": ["The learned potential PET-OMat, first guess at the structure, which DFT may not use (8 atoms): 11 s on 4 vCPUs (AMD EPYC).", "The learned potential PET-OMat, screening and relaxations of candidate slabs, 3 runs (at most 112 atoms): from 30 s (1 face) to 3.6 min (13 faces) on 16 vCPUs (AMD EPYC), summing to 5.2 min.", "r²SCAN relaxation in a fixed cell (32 atoms, 36 k-points, cell with vacuum, 5 steps): 4 s on one H100 GPU.", "r²SCAN relaxation in a fixed cell (32 atoms, 36 k-points, cell with vacuum, 5 steps): 6.0 min on 4 vCPUs (Intel Xeon 6975P-C).", "r²SCAN single point, 3 runs: from 70 s (8 atoms, 2,250 k-points) to 2.0 min (8 atoms, 2,340 k-points) on 4 vCPUs (Intel Xeon), summing to 4.8 min.", "r²SCAN single point (32 atoms, 90 k-points, cell with vacuum): 1.9 min on 16 vCPUs (AMD EPYC).", "r²SCAN relaxation in a fixed cell (8 atoms, 144 k-points, cell with vacuum, 4 steps): 16 s on 4 vCPUs (AMD EPYC).", "r²SCAN relaxation in a fixed cell (64 atoms, 18 k-points, cell with vacuum, 8 steps): 2.2 min on 16 vCPUs (AMD EPYC).", "r²SCAN single point, 2 runs (8 atoms): 17 s (1,944 k-points) and 18 s (324 k-points, cell with vacuum) on 4 vCPUs (AMD EPYC).", "r²SCAN single point, 2 runs: 53 s (16 atoms, 1,170 k-points) and 2.0 min (64 atoms, 45 k-points, cell with vacuum) on 16 vCPUs (AMD EPYC).", "Together these used 4.1 vCPU-hours and 4 s of an H100.", "These runs were for 4 cuts of its faces together."]}}